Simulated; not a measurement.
{"formula": "MgAl", "space_group": "Cmcm", "property": "plasma frequency and Fermi velocity", "method": {"name": "r²SCAN", "program": "The DFT code and BoltzTraP2 26.3.1", "known_error": "In our tests on 28 metals, its plasma frequencies missed the measured ones by 13% in the median and were mostly too high, most of all in the magnets Fe and FeSn, at 1.7 and 2.6 times the measured."}, "notes": ["BoltzTraP2 interpolated the bands from 1112 irreducible k-points. The sums over the Fermi surface are at 300 K, without spin–orbit coupling. The plasma frequency is Drude's, unscreened. All electrons are taken to have one mean free path λ, which isn't calculated. Correlations that make electrons heavier are left out."], "caution": "The crystal's structure or ground state is in some doubt; see the notes after the results.", "structure": {"cell": {"a": 3.051, "b": 10.993, "c": 4.598}, "sites": [["Mg", "4c", 0, 0.1688, 0.25], ["Al", "4c", 0, 0.4334, 0.25]], "relaxed_in": "r²SCAN", "starting_structure": "a calculated one from the Alexandria database"}, "values": {"plasma_frequency_eV": 8.35, "rms_fermi_velocity_1e5_m_per_s": 11.9, "resistivity_times_mean_free_path_1e-16_ohm_m2": 8.93, "lowest_plasma_frequency_eV": 7.98, "highest_plasma_frequency_eV": 8.75, "resistivity_times_mean_free_path_along_best_axis_1e-16_ohm_m2": 7.85, "resistivity_times_mean_free_path_along_worst_axis_1e-16_ohm_m2": 9.99}, "ground_state": {"method": "r²SCAN", "program": "dft", "energy_above_hull_meV_per_atom": 39, "magnetic_order": "none"}, "notes_on_the_results": {"notes": ["The plasma frequency is 8.75 eV along c, 8.31 along a and 7.98 along b, with a root mean square of 8.35. On their own k-mesh, these sums have 0.36 states per eV and atom at the Fermi level.", "The resistivity times λ is 7.85 × 10⁻¹⁶ Ω m² along c, 9.22 along a and 9.99 along b, with a harmonic mean of 8.93.", "The remaining notes are on the crystal's structure and ground state.", "Another structure of this formula, one from the Materials Project in space group P4/mmm, lies 15 meV per atom below the crystal."]}, "run_times": {"this_property": ["r²SCAN single point with band energies, 4 runs (4 atoms, 648 k-points): from 7 s (bands at 168 k-points) to 10 s (bands at 320 k-points) on 4 vCPUs (AMD EPYC), summing to 36 s.", "r²SCAN single point with band energies (4 atoms, 648 k-points, bands at 1,112 k-points): 7 s on 16 vCPUs (AMD EPYC).", "BoltzTraP2, band interpolation and Boltzmann transport, 3 runs (4 atoms, 5 bands): from 8 s (168 irreducible k-points) to 13 s (1,112 irreducible k-points) on 4 vCPUs (AMD EPYC), summing to 30 s.", "Together these used 6.3 vCPU-minutes."]}}